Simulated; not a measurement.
{"property": "formation energy and charge levels of a defect in a 2D semiconductor or insulator", "host": "monolayer MoSe₂ (2H)", "formula": "MoSe2", "defect": "Al on a site of Mo", "symbol": "Al_Mo", "series": ["Atoms on a site of Mo, in monolayer MoSe₂, with what is put in changing", "Monolayers with Al on the site of a cation, with the host changing"], "method": "Plane-wave PAW DFT in our DFT code, on a free-standing monolayer that repeats only in its plane, with no symmetry and no vibrations. r²SCAN+rVV10 made 87 rough relaxations in a cell of 48 sites at one k-point, from different sites, remade bonds, random moves and net spins, and from the lowest neutral shapes among 120 relaxations in the learned potential PET-MAD and in another. r²SCAN+rVV10 relaxed the lowest few at each charge in the main cell of 108 sites at Γ, and HSE06, which has no dispersion here, relaxed the lowest few of those, and each charge's shape at the next. r²SCAN+rVV10 also tried HSE06's lowest. rev-vdW-DF2 relaxed only r²SCAN+rVV10's lowest, or failing that HSE06's. Each of these three functionals has its own lattice, which is held. Forces were brought under 0.025 eV/Å. The charges from −2 to +2 were tried. The screened hybrid is a single point on HSE06's structure. It is r²SCAN with a share of exact exchange that follows the sheet's calculated screening, from 6% at short range to 100% at long range. Spin–orbit coupling is only in the values that name it, which are single points with any moment along the normal. Each listed charge's lowest state in the main cell was tested by our DFT code's search for lower electronic states. A charged cell is corrected to a lone defect by our own form of the dielectric-slab correction (after Komsa and others, Phys. Rev. X 4, 031044), with r²SCAN+rVV10's static polarisabilities and the far atoms' potentials.", "lab_check_and_known_error": "This kind missed its lab check for levels, sites and ionisation energies, and passed it for the type of doping. The levels were measured by tunnelling in Mo and W dichalcogenides on substrates, while these sheets are free, and are themselves uncertain by 0.1 to 0.35 eV. With spin–orbit shifts added, HSE06's one-electron levels missed 21 measured depths by 0.30 eV on average (14% of the gap, against a mark of 10%), mostly by being shallower, and ordered 87% of clearly different pairs rightly. Its charge transition levels missed 12 by 0.29 eV (15%), the screened hybrid's by 0.27 (14%), and both ordered only 55% rightly. HSE06 had the measured type of doping in 24 of 26 cases, and the site, shape or spin in 10 of 14, some of them measured on thicker crystals, and two hosts' ionisation energies missed by 3% on average. Before doubtful measurements were set aside those were 25 of 29, 10 of 15 and, for three hosts, 6%. No formation energy was checked against a measurement. In r²SCAN+rVV10, and mostly in Mo and W dichalcogenides, a cell about twice as large moved formation energies and levels by 0.02 eV on average (under 1% of the mean energy or gap), though a shallow carrier's can move by 0.2. In that functional VASP repeated 49 formation energies to 0.02 eV on average (0.7% of their mean size), and 99 levels to under 0.01 eV (0.3% of the gap). In 59 cases from across this kind, a search with three times the starts found an HSE06 state that was over 0.1 eV lower (4% of a typical gap) at 10 of 195 charges, by up to 0.85 eV, though at none in a Mo or W dichalcogenide.", "definitions": "A defect counts as named while its guests stay near their sites and no other atom leaves its own by most of a bond. Other defects of the same atoms, such as swaps, weren't searched in full. Charge transition levels are thermodynamic, between the lowest shapes and spins found at each charge, and include the weakly screened energy of charging a sheet in vacuum. Of the band gaps, only the screened hybrid's and G₀W₀'s have that energy too, so a level just beyond another method's edge (a negative depth) can be inside a free sheet's gap. The screened hybrid's depths can be a few tenths of an eV too large, as its gap is mostly wider than G₀W₀'s and lacks spin–orbit coupling. A substrate or a dielectric would narrow the gap, and make donors and acceptors shallower. A carrier spreads over the cell if its mean weight on the outer half of the atoms is over 60% of that on all. A charge that is only such a carrier isn't counted, and a method that doesn't hold a charge has no value for its levels. A defect that is positive at mid-gap acts as a donor, and one that is negative as an acceptor, while a neutral one may still be a deep trap. There two charges are given where a level lies within 0.1 eV, and a neutral defect's spread carrier counts as given up. The screening length is 2π times the in-plane polarisability. One-electron levels are Kohn–Sham eigenvalues above that method's valence band, aligned by the far atoms with no charge correction. They're among the ten bands on either side of the last filled one, less those that spread over the cell. Without spin or spin–orbit coupling each holds two electrons. HSE06's solid reservoirs have r²SCAN+rVV10's cells, which are scaled to its own minimum unless they hold layers, chains or molecules. In a limit that is rich in one of the host's elements, the monolayer sets the other's, and no further compound is considered. A method in which the monolayer is unstable against its elements has no such limits. Heights count from the bent sheet, and nearest atoms are in Å from the defect's middle, with z along the normal. Moments are Hirshfeld's. A small v is a vacancy.", "notes": ["Al_Mo(+1) has another spin within 0.05 eV in HSE06, so its spin is undecided.", "Al_Mo(0) has another spin within 0.05 eV in HSE06, so its spin is undecided.", "Al_Mo(-1) has another spin within 0.05 eV in HSE06, so its spin is undecided.", "In HSE06 the level to the charge +2 lies well inside the valence band, and isn't listed.", "In HSE06 the charge -2 is stable over less than 0.15 eV, which is within the method's error."], "host_values": {"lattice_constants_Å": {"HSE06": [3.281], "r²SCAN+rVV10": [3.304], "rev-vdW-DF2": [3.304]}, "bonds_in_HSE06_Å": {"Mo–Se": [2.51]}, "band_gap_eV": {"HSE06": 1.98, "screened hybrid": 2.44, "r²SCAN+rVV10": 1.57, "rev-vdW-DF2": 1.49, "r²SCAN+rVV10 with spin–orbit coupling": 1.46, "G₀W₀ from r²SCAN, on HSE06's structure": 2.18}, "valence_band_from_the_vacuum_eV": {"HSE06": -5.72, "screened hybrid": -5.99, "r²SCAN+rVV10": -5.58, "rev-vdW-DF2": -5.53, "r²SCAN+rVV10 with spin–orbit coupling": -5.48}, "static_screening_length_in_r²SCAN+rVV10_Å": 49.5, "carriers_trapped_by_the_perfect_sheet": {"about": "In the same cells and methods, the sheet with no defect was searched for a pair of holes or of electrons that traps itself, from joined atoms and broken bonds, and in HSE06 for a single carrier, from a few distortions. A positive depth means that they are lower trapped than in the band, and a negative one that the state is metastable. No barrier to trapping was calculated, and none of this was checked against a measurement.", "states": [{"carriers": "an electron", "structure_in_HSE06": "No bond is made or broken. The largest moment is 0.53 μB, on Mo.", "transition": "(0/-1)", "below_the_conduction_band_eV": {"HSE06": -0.29, "screened hybrid": -0.07}}]}, "formation_energy_eV_per_formula_unit": {"HSE06": -2.31, "r²SCAN+rVV10": -2.05, "rev-vdW-DF2": -1.85}}, "formation_energy_when_neutral_eV": {"from fcc Al and bcc Mo": {"HSE06": 2.87, "r²SCAN+rVV10": 2.69, "rev-vdW-DF2": 2.8}, "on the two limits": "They are lower bounds, since a guest's own compounds with the host's elements may form first, which can raise them by several eV.", "Mo-rich, with Al from fcc Al": {"HSE06": 2.87, "r²SCAN+rVV10": 2.69, "rev-vdW-DF2": 2.8}, "Se-rich, with Al from fcc Al": {"HSE06": 0.56, "r²SCAN+rVV10": 0.64, "rev-vdW-DF2": 0.95}}, "charge_with_the_Fermi_level_at_mid_gap": {"HSE06": "0", "screened hybrid": "0", "r²SCAN+rVV10": "0", "rev-vdW-DF2": "0 or -1"}, "charges_stable_within_the_gap": {"HSE06": [0, -1, -2], "screened hybrid": [1, 0, -1, -2]}, "charge_transition_levels": [{"transition": "(+1/0)", "from_the_vacuum_eV": {"HSE06": -5.76, "screened hybrid": -5.76, "r²SCAN+rVV10": -5.74, "rev-vdW-DF2": -5.64, "r²SCAN+rVV10 with spin–orbit coupling": -5.7}, "above_the_valence_band_eV": {"HSE06": -0.04, "screened hybrid": 0.23, "r²SCAN+rVV10": -0.16, "rev-vdW-DF2": -0.11, "r²SCAN+rVV10 with spin–orbit coupling": -0.22}, "below_the_conduction_band_eV": {"HSE06": 2.02, "screened hybrid": 2.21, "r²SCAN+rVV10": 1.73, "rev-vdW-DF2": 1.6, "r²SCAN+rVV10 with spin–orbit coupling": 1.69}}, {"transition": "(0/-1)", "from_the_vacuum_eV": {"HSE06": -4.6, "screened hybrid": -4.61, "r²SCAN+rVV10": -4.64, "rev-vdW-DF2": -4.71, "r²SCAN+rVV10 with spin–orbit coupling": -4.64}, "above_the_valence_band_eV": {"HSE06": 1.12, "screened hybrid": 1.37, "r²SCAN+rVV10": 0.94, "rev-vdW-DF2": 0.83, "r²SCAN+rVV10 with spin–orbit coupling": 0.84}, "below_the_conduction_band_eV": {"HSE06": 0.86, "screened hybrid": 1.06, "r²SCAN+rVV10": 0.63, "rev-vdW-DF2": 0.67, "r²SCAN+rVV10 with spin–orbit coupling": 0.62}}, {"transition": "(-1/-2)", "from_the_vacuum_eV": {"HSE06": -3.82, "screened hybrid": -3.82, "r²SCAN+rVV10": -3.86, "rev-vdW-DF2": -3.95, "r²SCAN+rVV10 with spin–orbit coupling": -3.85}, "above_the_valence_band_eV": {"HSE06": 1.91, "screened hybrid": 2.17, "r²SCAN+rVV10": 1.72, "rev-vdW-DF2": 1.58, "r²SCAN+rVV10 with spin–orbit coupling": 1.63}, "below_the_conduction_band_eV": {"HSE06": 0.07, "screened hybrid": 0.27, "r²SCAN+rVV10": -0.15, "rev-vdW-DF2": -0.09, "r²SCAN+rVV10 with spin–orbit coupling": -0.17}}], "agreement_of_the_methods": "HSE06, r²SCAN+rVV10 and rev-vdW-DF2 agree on the sign of the formation energy from the elements, and span 0.18 eV, or 6% of the largest. HSE06, screened hybrid, r²SCAN+rVV10 and rev-vdW-DF2 agree on its charge at mid-gap, though a level lies close to there. From the vacuum, the 4 functionals' (+1/0) levels span 0.12 eV, or 6% of HSE06's gap. From the vacuum, the 4 functionals' (0/-1) levels span 0.11 eV, or 6% of HSE06's gap. From the vacuum, the 4 functionals' (-1/-2) levels span 0.13 eV, or 7% of HSE06's gap.", "states": [{"charge": 1, "method": "HSE06", "net_spin_μB": 2, "structure": "One Al lies on a site of Mo, with 6 Se at 2.52 (×2) and 2.56 (×4) Å.", "largest_moments_μB": ["Mo 0.46", "Mo 0.46", "Mo 0.43", "Mo 0.43", "Al 0.05"], "Bader_charges_e": ["Al +2.23"], "one_electron_levels_in_the_gap_eV": {"HSE06": ["0.57: up, empty, 67% on Mo, 31% on Se", "1.62: up, empty, 75% on Mo, 25% on Se", "0.67: down, empty, 66% on Mo, 31% on Se", "0.97: down, empty, 68% on Mo, 30% on Se", "1.12: down, empty, 69% on Mo, 27% on Se"], "r²SCAN+rVV10 with spin–orbit coupling": ["0.13: empty", "0.38: empty", "0.51: empty", "0.59: empty", "1.16: empty"]}, "charge_correction_eV": 0.68, "nearest_atoms": ["Al 0.00 0.00 0.00", "Se 1.66 -0.96 1.63", "Se 1.66 -0.96 -1.63", "Se 0.00 1.98 -1.62", "Se -1.71 -0.99 1.62", "Se 0.00 1.98 1.62", "Se -1.72 -1.00 -1.62", "Mo 1.69 -2.91 0.00", "Mo 3.36 -0.01 0.00", "Mo 1.69 2.95 0.00", "Mo -1.71 -2.94 0.00", "Mo -1.64 2.98 0.00", "Mo -3.41 -0.07 0.00"], "next_states_found": [{"higher_by_eV": {"HSE06": 0.01}, "net_spin_μB": 0, "structure": "One Al lies on a site of Mo, with 6 Se at 2.52 (×2) and 2.56 (×4) Å. Its moments are opposed (a broken-symmetry state), so this isn't a true gap between multiplets."}]}, {"charge": 0, "method": "HSE06", "net_spin_μB": 3, "structure": "One Al lies on a site of Mo, with 6 Se at 2.54 Å.", "largest_moments_μB": ["Mo 0.46", "Mo 0.46", "Mo 0.46", "Mo 0.46", "Mo 0.46", "Mo 0.46", "Al 0.07"], "Bader_charges_e": ["Al +2.24"], "one_electron_levels_in_the_gap_eV": {"HSE06": ["0.09 (×2): up, filled, 70% on Mo, 29% on Se", "1.58: up, empty, 74% on Mo, 26% on Se", "1.16 (×2): down, empty, 66% on Mo, 31% on Se", "1.24: down, empty, 71% on Mo, 25% on Se"], "r²SCAN+rVV10 with spin–orbit coupling": ["0.10: filled", "0.62: empty", "0.69 (×2): empty", "1.17: empty"]}, "nearest_atoms": ["Al 0.00 0.00 0.00", "Se 0.00 1.95 1.62", "Se 0.00 1.95 -1.62", "Se 1.69 -0.98 1.62", "Se 1.69 -0.98 -1.62", "Se -1.69 -0.98 1.62", "Se -1.69 -0.98 -1.63", "Mo -1.67 2.95 0.00", "Mo -3.38 -0.03 0.00", "Mo 1.72 -2.92 0.00", "Mo 3.39 -0.03 0.00", "Mo 1.67 2.95 0.00", "Mo -1.72 -2.92 0.00"], "next_states_found": [{"higher_by_eV": {"HSE06": 0.04}, "net_spin_μB": 1, "structure": "One Al lies on a site of Mo, with 6 Se at 2.54 Å. Its moments are opposed (a broken-symmetry state), so this isn't a true gap between multiplets."}]}, {"charge": -1, "method": "HSE06", "net_spin_μB": 2, "structure": "One Al lies on a site of Mo, with 6 Se at 2.51 (×4) and 2.58 (×2) Å.", "largest_moments_μB": ["Mo 0.51", "Mo 0.51", "Mo 0.44", "Mo 0.43", "Mo 0.06", "Mo 0.06"], "Bader_charges_e": ["Al +2.25"], "one_electron_levels_in_the_gap_eV": {"HSE06": ["0.10: up, filled, 69% on Mo, 28% on Se", "0.21: up, filled, 67% on Mo, 32% on Se", "0.43: up, filled, 68% on Mo, 30% on Se", "1.72: up, empty, 71% on Mo, 28% on Se", "0.45: down, filled, 66% on Mo, 31% on Se", "1.32 (×2): down, empty, 68% on Mo, 30% on Se"], "r²SCAN+rVV10 with spin–orbit coupling": ["0.06: filled", "0.18: filled", "0.40 (×2): filled", "0.78: empty", "0.82: empty", "1.31: empty"]}, "charge_correction_eV": 0.74, "nearest_atoms": ["Al 0.00 0.00 0.00", "Se -1.67 -0.93 -1.63", "Se 1.67 -0.93 1.62", "Se -1.67 -0.93 1.62", "Se 1.67 -0.93 -1.63", "Se 0.00 2.01 -1.61", "Se 0.00 2.02 1.61", "Mo 1.64 -2.89 0.00", "Mo -1.64 -2.89 0.00", "Mo -3.37 -0.01 0.00", "Mo 3.38 -0.01 0.00", "Mo -1.66 3.02 0.00", "Mo 1.66 3.02 0.00"], "next_states_found": [{"higher_by_eV": {"HSE06": 0.02}, "net_spin_μB": 0, "structure": "One Al lies on a site of Mo, with 6 Se at 2.51 (×4) and 2.58 (×2) Å. Its moments are opposed (a broken-symmetry state), so this isn't a true gap between multiplets."}]}, {"charge": -2, "method": "HSE06", "net_spin_μB": 1, "structure": "One Al lies on a site of Mo, with 6 Se at 2.48 (×2) and 2.54 (×4) Å.", "largest_moments_μB": ["Mo 0.52", "Mo 0.51", "Mo -0.24", "Mo -0.22", "Mo 0.19", "Mo 0.18", "Mo 0.07"], "Bader_charges_e": ["Al +2.26"], "one_electron_levels_in_the_gap_eV": {"HSE06": ["0.29: up, filled, 65% on Mo, 32% on Se", "0.56 (×2): up, filled, 68% on Mo, 30% on Se", "1.89: up, empty, 66% on Mo, 33% on Se", "0.51: down, filled, 65% on Mo, 32% on Se", "0.64: down, filled, 67% on Mo, 29% on Se", "1.47: down, empty, 67% on Mo, 30% on Se"], "r²SCAN+rVV10 with spin–orbit coupling": ["0.25: filled", "0.50 (×2): filled", "0.58 (×2): filled", "0.94: empty"]}, "charge_correction_eV": 2.95, "nearest_atoms": ["Al 0.00 0.00 0.00", "Se 1.63 -0.94 1.62", "Se 1.63 -0.94 -1.62", "Se -1.71 -0.96 1.61", "Se -1.71 -0.97 -1.61", "Se -0.02 1.97 -1.61", "Se -0.02 1.97 1.61", "Mo 1.64 -2.91 0.00", "Mo 3.34 0.03 0.00", "Mo -1.70 -2.92 0.00", "Mo 1.68 2.94 0.00", "Mo -1.66 3.00 0.00", "Mo -3.43 -0.06 0.00"]}], "lowest_neutral_shapes_of_the_search": [{"method": "r²SCAN+rVV10, roughly, in the small cell", "above_the_lowest_eV": 0.0, "net_spin_μB": 3, "structure": "One Al lies on a site of Mo, with 6 Se at 2.54 Å."}, {"method": "r²SCAN+rVV10, roughly, in the small cell", "above_the_lowest_eV": 0.3, "net_spin_μB": 1, "structure": "One Al lies 0.33 Å along the normal and 0.36 Å sideways from a site of Mo, with 5 Se at 2.42 (×2), 2.49 (×2) and 2.53 Å and 2 Mo at 3.05 and 3.08 Å. From it, that site's other neighbours are 1 Se at 3.28 Å."}, {"method": "r²SCAN+rVV10, roughly, in the small cell", "above_the_lowest_eV": 1.05, "net_spin_μB": 1, "structure": "One Al lies 0.72 Å sideways from a site of Mo, with 6 Se at 2.42 (×4) and 2.77 (×2) Å and 2 Mo at 2.79 Å. Of the host's atoms, these have drawn together: Se–Se from 3.31 to 2.40 Å."}], "run_times": ["r²SCAN+rVV10 single point in our DFT code (48 atoms): 16 s on 4 vCPUs (AMD EPYC).", "r²SCAN+rVV10 rough relaxations of the search, up to eight in turn, in our DFT code, 22 runs (48 atoms): 103 to 1,934 s each on 4 vCPUs (AMD EPYC, Intel Xeon).", "relaxations with a learned potential, and not DFT (48 atoms): 14 s on one shared H100.", "relaxations with the learned potential PET-MAD, and not DFT (48 atoms): 48 s on 16 vCPUs (Intel Xeon).", "r²SCAN+rVV10 single point in our DFT code, 7 runs (108 atoms): 37 to 116 s each on 16 vCPUs (AMD EPYC).", "r²SCAN+rVV10 relaxation in our DFT code, 12 runs (108 atoms): 110 to 418 s each on 16 vCPUs (AMD EPYC, Intel Xeon).", "HSE06 single point in our DFT code (108 atoms): 18 s on one H200.", "HSE06 relaxation in our DFT code, 8 runs (108 atoms): 15 to 31 s each on one H200.", "HSE06 relaxation in our DFT code (108 atoms): 855 s on 16 vCPUs (AMD EPYC).", "HSE06 search for a lower electronic state in our DFT code (108 atoms): 46 s on one H100.", "r²SCAN+rVV10 search for a lower electronic state in our DFT code, 7 runs (108 atoms): 375 to 2,265 s each on 16 vCPUs (AMD EPYC, Intel Xeon).", "screened hybrid single point in our DFT code (108 atoms): 23 s on one H200.", "screened hybrid single point with a search for a lower electronic state in our DFT code (108 atoms): 4,125 s on 32 vCPUs (Intel Xeon).", "rev-vdW-DF2 single point in our DFT code (108 atoms): 30 s on 16 vCPUs (AMD EPYC).", "rev-vdW-DF2 relaxation with a search for a lower electronic state in our DFT code, 5 runs (108 atoms): 195 to 360 s each on 16 vCPUs (AMD EPYC, Intel Xeon).", "r²SCAN+rVV10 spin–orbit single point in our DFT code (108 atoms): 14 s on one H200.", "r²SCAN+rVV10 spin–orbit single point with a search for a lower electronic state in our DFT code (108 atoms): 1,625 s on 32 vCPUs (Intel Xeon).", "HSE06 search for a lower electronic state in our DFT code, 4 runs (108 atoms): 41 to 56 s each on one H200.", "screened hybrid single point with a search for a lower electronic state in our DFT code, 4 runs (108 atoms): 104 to 132 s each on one H200.", "r²SCAN+rVV10 spin–orbit single point with a search for a lower electronic state in our DFT code, 4 runs (108 atoms): 39 to 57 s each on one H200."]}